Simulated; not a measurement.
{"formula": "CrN", "space_group": "Fm-3m", "property": "magnetocrystalline anisotropy and orbital moments", "method": {"name": "r²SCAN with spin–orbit coupling, in the projected form, by second variation", "program": "dft", "known_error": "On insulators with first-row d³ or high-spin d⁵ ions in our tests, it missed the measured anisotropy by up to 0.35 meV per magnetic atom. On eight of those in the DFT code, second variation missed by up to 0.13 meV, which was half of that crystal's measured value, and gave the wrong sign for one with a tiny anisotropy. r²SCAN has no unique form for spins that can tilt. On 60 random magnets with small cells, in the DFT code but with older PAW data and coarser k-meshes, the spin–orbit part in its multicollinear form, which we trust less, differed from the projected form's by a median of 21%, and had the other sign for 6. In the projected form, second variation came within 10% of self-consistent runs for 56 of the 58 of those that had both."}, "notes": ["These values belong to the calculated collinear order, which may well not be the real one, and another order would have others.", "In the calculated order, spins are opposed in half of the Cr–Cr pairs at 2.93 Å and in 2/3 at 4.14 Å. The real crystal's pattern can be another.", "The anisotropy is for 0 K, and includes the dipolar energy. We haven't tested the orbital moments against measurements.", "The remaining notes are on the crystal's structure and ground state.", "r²SCAN can choose the wrong magnetic order, or give one to a crystal that really has none."], "caution": "The crystal's structure or ground state is in some doubt; see the notes after the results.", "structure": {"cell": {"a": 4.142}, "sites": [["Cr", "4a", 0, 0, 0], ["N", "4b", 0.5, 0.5, 0.5]], "relaxed_in": "r²SCAN", "starting_structure": "a measured one from the Crystallography Open Database"}, "values": {"anisotropy_constant_MJ_per_m3": 0.32, "anisotropy_energy_meV_per_magnetic_atom": 0.035, "easy_axis": "[1 −1 0]", "hard_axis": "[110]", "direction_is_clear_of_the_known_error": false, "orbital_moments_μB": {"spins along [1 −1 0]": {"Cr": -0.021}, "spins along c": {"Cr": -0.019}}}, "ground_state": {"method": "r²SCAN", "program": "dft", "energy_above_hull_meV_per_atom": 0, "magnetic_order": "antiferromagnetic"}, "notes_on_the_results": {"notes": ["Spin–orbit coupling is added to the collinear state by second variation. In r²SCAN the spin moments within atomic spheres are Cr ±2.32 μB. Without spin–orbit coupling, and on a rough k-mesh, the gap is about 0.4 eV.", "The easiest direction comes out as [1 −1 0]. Spins along c cost 0.0351 meV per magnetic atom more, and along [110], the hardest, 0.0734. The barrier between the first two is K = 0.317 MJ/m³, to within about 0.002 from the k-points and their smearing. K is less than semilocal functionals usually miss by in an insulator, so which direction is easier isn't settled. The order has less symmetry than the crystal, and this is for the domain whose spins are reversed by the shortest step along [110] and kept by that along [1 −1 0].", "In meV per magnetic atom, the energy along c less that along [1 −1 0] is made of +0.0075 from spin–orbit coupling in second variation and +0.0276 from the dipolar fields between the atoms (without a sample's shape). Half the change in each element's spin–orbit energy is Cr +0.0065, N +0.0009. That splits what two elements cause together equally between them, and would add up to the first part if second order were exact.", "Orbital moments are means over a site's atoms, projected on orthogonalised (Löwdin) atomic orbitals, in second variation, and positive where parallel to the atom's spin.", "The dipolar part is summed over the spin density of the run without spin–orbit coupling. It leaves out each atom's field on itself, taking an atom to be all the points that lie nearest to it. With touching spheres as the atoms, it would be +0.0269 meV per magnetic atom, in place of +0.0276.", "In its projected form, r²SCAN sees the spin density only along the direction that is being tested, so a tilt of the spins away from that direction has no exchange field.", "The finest k-mesh has 2,520 points, with a smearing of 0.05 eV. The directions are compared by their free energies at that smearing. The PAW data and the cutoff, of 561 eV, are the defaults of the DFT code.", "The remaining notes are on the crystal's structure and ground state.", "In its magnetic order, a distortion strains the crystal by up to 1.7% and shifts atoms by up to 0.08 Å, which is averaged out in the structure that is given.", "Calculated moments can open a gap as narrow as this crystal's in one that is really a metal, as r²SCAN's do in TaSe₂, though a real gap may also be wider."]}, "run_times": {"this_property": ["r²SCAN single point (8 atoms, 315 k-points, spin-polarised): 18 s on 4 vCPUs (Intel Xeon).", "NumPy and SciPy, dipolar sum over the spin density: 4 s on 4 vCPUs (Intel Xeon).", "r²SCAN single point with force-theorem magnetic anisotropy, continued from the converged state (8 atoms, 315 k-points, 2,520-point k-mesh for the non-self-consistent bands, spin-polarised): 3.3 min on 4 vCPUs (Intel Xeon).", "Together these used 15 vCPU-minutes."]}}